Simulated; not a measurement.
{"subject": "Diffusion of one Sb adatom on Co(0001)", "series": ["Adatoms on Co(0001), in which the adatom changes", "Sb adatoms on metals' close-packed faces, in which the substrate's metal changes"], "substrate": "The cell has Co₆₄ and one adatom, in 10.06 × 10.06 Å at 60°, and is 22.0 Å high. It was cut from the hcp crystal (a = 2.516 Å in RPBE, and r²SCAN+rVV10's c/a of 1.626), with close-packed rows along x, and its lowest 32 atoms are held. In RPBE the slab's moments of over 0.3 μB are all parallel. The clean slab was relaxed in each semilocal method, also from one random shake, which found nothing lower by over 0.02 eV. No other reconstruction was tried, whatever the real face does.", "method": {"RPBE": "Plane-wave PAW in the DFT code, with a cutoff of 420 eV (the middle of a smooth one), 3 × 3 k-points centred on Γ, Gaussian smearing of 0.15 eV extrapolated to zero, and a dipole correction. Spin is collinear, with a free moment. Each site and saddle is converged to 0.03 eV/Å on DFT's own forces, and each saddle's DFT curvature along its path is negative or nearly zero, unless a doubt says otherwise. Forces had an SCF tolerance of 1e-6 eV an atom, which is looser than the default. Each energy had the default, and the program's search for lower electronic states. In a magnetic slab that search keeps the order of the slab's moments.", "r²SCAN+rVV10": "Converged in the same way at its own lattice constant (-2.1%), with a cutoff of 510 eV. Its points began at RPBE's, and it had no search of its own for other sites or paths.", "search": "The learned potential PET-OMat-S v1.0.0, corrected to this case's 11 RPBE points, proposed the structures. From 6 unlike places it found 2 sites and traced 1 path between sites, and 4 exchanges with one surface atom, of which DFT followed the lowest if it came within about 0.6 eV of the hops. Every energy here is DFT's, but which sites a saddle joins, and the stability of each point in other directions, rest on that corrected potential. An exchange that DFT didn't follow can still end far below the adatom's lowest site.", "left_out": "The energies have no zero-point or thermal part, and no spin–orbit coupling. The cell is neutral, and the surface has no defects but those named."}, "known_errors": ["Against 87 measured barriers on flat faces, mostly of metals, r²SCAN+rVV10's median error is 26% (0.08 eV), more often too high than too low, which misses our mark of 20%. Between cases that share an adatom or a substrate and differ by over 0.1 eV, it has the right order in 169 of 186 pairs, with a mean error of 47% of the mean difference. The measurements have errors too, and those of different laboratories sometimes differ severalfold. On the 67 that all three have, the median errors are 25% in r²SCAN+rVV10, 26% in PBEsol and 19% in RPBE.", "Against 26 measured adsorption energies of metal atoms, nearly all on metals, r²SCAN+rVV10's median error is 26% (0.53 eV; always guessing the measured median gives 15%), and it binds too strongly in 21. That misses our mark of 10%.", "A harder search from other starts, begun on another potential, was made for 24 random cases of this sort. It changed none of 31 barriers by over 0.03 eV, and 2 more had a value in only one of the searches. Rearranged structures are only met by chance, and it met one over 0.1 eV below the usual search's lowest in 1 of those cases. In one its lowest site was 1.6 eV (20%) higher.", "In 15 random cases on flat metals, two more layers with a finer k-mesh and more vacuum changed barriers by a mean of 0.01 eV (2% of their mean size) and at most 0.03 eV, and adsorption energies by a mean of 0.04 eV (1% or less of their mean size) and at most 0.14 eV. In 1 case the larger cell gave no barrier. In one more the two cells' lowest sites were unlike structures, 2.8 eV apart.", "In 11 random cases on flat metals, a wider cell changed barriers by a mean of 0.01 eV (3% of their mean size) and at most 0.07 eV, and adsorption energies by a mean of 0.04 eV (1% of their mean size) and at most 0.11 eV. In one more the two cells' lowest sites were unlike structures, 1.1 eV apart."], "meanings": "An adsorption energy is from the clean slab and the free atom, and is negative where the atom binds. A barrier for hopping is the highest saddle on the lowest route that was found from the adatom's lowest site to a copy of it, less that site's energy. A structure counts as rearranged, and not as a site, if an atom of the slab has left its place, or if the adatom lies over 2 Å below where it would touch the slab from above (by covalent radii).", "doubts": ["Some of these results are doubtful; see the notes after them."], "energies_eV": {"barrier for hopping, in the easiest direction": {"RPBE": 0.042, "r²SCAN+rVV10": 0.063}, "adsorption energy": {"RPBE": -3.262, "r²SCAN+rVV10": -3.981}}, "rates_per_second": {"about": "At 25, 100, 250 and 400 °C, for crossing one copy of that saddle from the site that its barrier counts from, by transition-state theory with no tunnelling or recrossing. The prefactors haven't been checked against measurements, and an error of 0.1 eV in a barrier changes a rate 49-fold at 25 °C and 5.6-fold at 400 °C.", "hopping, in the easiest direction": {"prefactor": "6.2e12, 7.8e12, 1.1e13, 1.4e13 (assumed to be kT/h, so these rates may be tenfold off or more)", "RPBE": "1.2e12, 2.1e12, 4.3e12, 6.8e12", "r²SCAN+rVV10": "5.3e11, 1.1e12, 2.7e12, 4.7e12"}}, "routes_in_RPBE": {"barrier for hopping, in the easiest direction": "Routes of this height span the whole plane. On the corrected potential one of them has 2 moves, of 1.5 and 1.5 Å, and advances by (1.3, 2.2) Å."}, "sites_and_saddles_in_RPBE": {"lowest site": {"place": "an hcp hollow (above an atom of the second layer)", "nearest_neighbours_A": "3 Co at 2.55", "height_over_the_clean_slab's_outermost_atom_A": 2.06, "most_displaced_atom_of_the_slab": "Co, by 0.06 Å", "adatom's_Bader_charge_e": 0.08, "adatom's_Hirshfeld_moment_muB_along_the_top_layer's": -0.17, "change_in_the_work_function_eV": -0.11, "atoms_around_the_adatom_A": "Sb 0.00 0.00 0.00; Co -1.31 -0.76 -2.05; Co 1.31 -0.76 -2.05; Co 0.00 1.51 -2.05; Co 0.00 -2.89 -2.04; Co -2.51 1.45 -2.04; Co 2.51 1.45 -2.04; Co 0.00 0.00 -4.01"}, "saddle of the hop": {"energy_over_the_lowest_site_eV": 0.042, "place": "a bridge", "nearest_neighbours_A": "2 Co at 2.49, 1 Co at 2.89, 1 Co at 2.97", "height_over_the_clean_slab's_outermost_atom_A": 2.07, "most_displaced_atom_of_the_slab": "Co, by 0.09 Å", "adatom's_Bader_charge_e": 0.06, "adatom's_Hirshfeld_moment_muB_along_the_top_layer's": -0.12, "change_in_the_work_function_eV": -0.12, "adatom's_rough_share_of_the_motion_along_the_path": 0.98, "atoms_around_the_adatom_A": "Sb 0.00 0.00 0.00; Co 0.60 1.21 -2.09; Co -0.74 -1.13 -2.09; Co 1.80 -1.04 -2.00; Co -1.91 1.10 -2.00; Co 3.08 1.13 -2.07; Co 0.56 -3.24 -2.07; Co -0.69 3.31 -2.07; Co -3.22 -1.06 -2.07; Co 0.56 -0.33 -4.02"}, "other site 1": {"energy_over_the_lowest_site_eV": 0.009, "place": "an fcc hollow (above no atom of the second layer)", "nearest_neighbours_A": "3 Co at 2.55", "height_over_the_clean_slab's_outermost_atom_A": 2.09, "most_displaced_atom_of_the_slab": "Co, by 0.04 Å", "adatom's_Bader_charge_e": 0.08, "adatom's_Hirshfeld_moment_muB_along_the_top_layer's": -0.13, "change_in_the_work_function_eV": -0.12, "atoms_around_the_adatom_A": "Sb 0.00 0.00 0.00; Co 0.00 -1.49 -2.07; Co 1.29 0.75 -2.07; Co -1.29 0.75 -2.07; Co 2.51 -1.45 -2.07; Co -2.51 -1.45 -2.07; Co 0.00 2.90 -2.07"}}, "clean_surface": {"work_function_eV": {"RPBE": 4.75, "r²SCAN+rVV10": 5.11}, "top_layer's_d_band_centre_from_the_Fermi_level_eV": {"RPBE": {"Co": -1.36}}, "largest_Hirshfeld_moment_of_an_atom_muB": {"RPBE": 1.77, "r²SCAN+rVV10": 1.87}}, "free_atom": {"moment_muB": {"RPBE": 3.0, "r²SCAN+rVV10": 3.0}}, "notes_on_the_results": {"doubts": ["For the lowest site, saddle of the hop and other site 1, the program warned in r²SCAN+rVV10 that it couldn't confirm the electronic state as the lowest."]}, "run_times": ["r²SCAN+rVV10 relaxation of a bulk metal in the DFT code (2 atoms): 14 s on 8 vCPUs (AMD EPYC).", "r²SCAN+rVV10 relaxation of a clean slab (64 atoms): 1,000 s on 16 vCPUs (AMD EPYC).", "RPBE relaxation of a bulk metal in the DFT code (2 atoms): 13 s on 8 vCPUs (AMD EPYC).", "RPBE relaxation of a clean slab, 2 runs (64 atoms): 28 to 134 s each on 16 vCPUs (AMD EPYC).", "search for sites and paths on the learned potential PET-OMat-S v1.0.0 (65 atoms): 107 s on 8 vCPUs (AMD EPYC).", "RPBE single points that steer the search in the DFT code, 3 runs (65 atoms): 88 to 152 s each on 16 vCPUs (AMD EPYC, Intel Xeon).", "search for sites and paths on the learned potential PET-OMat-S v1.0.0, corrected to the DFT points so far, 4 runs (65 atoms): 96 to 234 s each on 8 vCPUs (AMD EPYC).", "RPBE points that settle a minimum, and its search for lower states, in the DFT code, 2 runs (65 atoms): 155 to 275 s each on 16 vCPUs (AMD EPYC, Intel Xeon 6975P-C).", "RPBE points that settle a saddle, and its search for lower states, in the DFT code (65 atoms): 497 s on 16 vCPUs (Intel Xeon).", "RPBE single point of a clean slab, with the search for lower states, in the DFT code (64 atoms): 142 s on 16 vCPUs (AMD EPYC).", "RPBE states of a free atom in the DFT code (1 atoms): 14 s on 8 vCPUs (AMD EPYC).", "RPBE single points for the adatom's vibrations in the DFT code, 2 runs (65 atoms): 259 to 332 s each on 16 vCPUs (AMD EPYC 9755, Intel Xeon).", "r²SCAN+rVV10 single point of a clean slab, with the search for lower states, in the DFT code (64 atoms): 250 s on 16 vCPUs (AMD EPYC).", "r²SCAN+rVV10 states of a free atom in the DFT code (1 atoms): 122 s on 8 vCPUs (AMD EPYC).", "r²SCAN+rVV10 points that settle a minimum, and its search for lower states, in the DFT code, 2 runs (65 atoms): 496 to 695 s each on 16 vCPUs (AMD EPYC, Intel Xeon).", "r²SCAN+rVV10 points that settle a saddle, and its search for lower states, in the DFT code (65 atoms): 843 s on 16 vCPUs (Intel Xeon 6975P-C)."]}